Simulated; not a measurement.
{"formula": "Sc3GaO6", "space_group": "Cmc2_1", "property": "relaxed structure and formation energy", "method": {"name": "r²SCAN", "program": "dft", "known_error": "On oxides and halides in our tests, it missed measured formation enthalpies by 0.07 eV per atom and volumes by 1% on average. Its competing phases and elements may have used one too. Put on one zero, their energies agreed within 0.13 meV per atom in nine of ten, but about one magnetic run in fifty ended in another state."}, "notes": ["A learned potential took the relaxation's first steps, and DFT finished it. No distortion of lower symmetry was looked for, except any that an order of spins or orbitals brings, so the crystal may be unstable against one.", "The hull is built from a list of measured and predicted phases of these elements, in the same method. Most of those were relaxed by a learned potential and then loosely by DFT, which in a few left the potential's cell as it was.", "In our tests the cohesive energies of 22 transition metals missed by 0.4 eV per atom on average, and a compound carries its elements' errors in proportion.", "A label such as Sc1 counts that element's sites, in the structure's order.", "The formation energy is relative to hcp Sc (ferromagnetic in r²SCAN, unlike the real metal; the moments lower that metal by about 40 meV per Sc atom), α-Ga and O₂ molecules.", "The gap in r²SCAN is typically 20 to 30% too narrow, by our tests."], "structure": {"cell": {"a": 8.285, "b": 10.42, "c": 5.117}, "sites": [["Sc", "4a", 0, 0.0995, 0], ["Sc", "8b", 0.1929, 0.3967, 0.0573], ["Ga", "4a", 0, 0.3038, 0.5798], ["O", "4a", 0, 0.2844, 0.227], ["O", "4a", 0, 0.4625, 0.7453], ["O", "8b", 0.1617, 0.0236, 0.2779], ["O", "8b", 0.1639, 0.2288, 0.7737]], "relaxed_in": "r²SCAN", "before_relaxation": {"source": "a calculated one from the Alexandria database", "space_group": "Cmc2_1", "cell": {"a": 8.348, "b": 10.53, "c": 5.167}, "sites": [["Sc", "4a", 0, 0.099, 0], ["Sc", "8b", 0.1933, 0.3971, 0.0578], ["Ga", "4a", 0, 0.3039, 0.5792], ["O", "4a", 0, 0.2847, 0.2257], ["O", "4a", 0, 0.4629, 0.7445], ["O", "8b", 0.1616, 0.0235, 0.2783], ["O", "8b", 0.1641, 0.2284, 0.7737]]}}, "values": {"formation_energy_eV_per_atom": -3.354, "energy_above_hull_meV_per_atom": 61, "cohesive_energy_eV_per_atom": 6.55, "band_gap_eV": 4.56, "gap_is_direct": false, "least_direct_gap_eV": 4.64, "density_g_per_cm3": 4.52, "volume_Å3_per_atom": 11.04, "magnetic_order": "none", "dimensions_of_bonding": 3, "is_polar": true, "nearest_neighbours_Å": {"Ga–O": 1.82, "Sc–O": 2.05}, "neighbours": {"Sc1 and Sc2": "7 O at 2.05 to 2.37 Å", "Ga": "4 O (1 at 1.82, 2 at 1.85 and 1 at 1.86 Å) [GaO₄, with angles of 94, 98, 119 and 124°]", "O1 and O4": "1 Ga at 1.82 to 1.85 Å and 3 Sc at 2.08 to 2.29 Å", "O2": "1 Ga at 1.86 Å and 4 Sc (2 at 2.36 and 2 at 2.37 Å)", "O3": "4 Sc at 2.05 to 2.18 Å"}, "shortest_distances_of_other_pairs_Å": {"Sc–Ga": 3.03, "Sc–Sc": 3.2}, "lowest_mixture_of_other_formulas": [{"formula": "Sc2O3", "space_group": "Ia-3", "share_of_atoms": 0.5, "formation_energy_eV_per_atom": -3.857, "structure_is_from": "the Materials Project"}, {"formula": "ScGaO3", "space_group": "P6_3cm", "share_of_atoms": 0.5, "formation_energy_eV_per_atom": -2.973, "structure_is_from": "the Materials Project"}], "energy_above_that_mixture_meV_per_atom": 61}, "notes_on_the_results": {"notes": ["Through its 7 O, Sc1 shares edges with 8 Sc and 1 Ga, and corners with 2 Sc and 1 Ga. Through its 7 O, Sc2 shares a face with 1 Sc, edges with 5 Sc and 1 Ga, and corners with 5 Sc and 3 Ga. Through its 4 O, Ga shares edges with 3 Sc, and corners with 7 Sc.", "Another structure of this formula, one from Alexandria in space group R-3, lies 50 meV per atom below the crystal. That structure has a formation energy of −3.404 eV per atom and 11.4 Å³ per atom, and is listed with 20 atoms in its primitive cell. On its own mesh of k-points, that structure's gap is 5.0 eV in r²SCAN.", "The relaxed crystal is itself among the listed phases, one built by analogy.", "No moments survive from a start with parallel spins.", "The band gap is indirect, from the zone-boundary point k = (0, 1, 0) to a point near k = (0, 0, 0.47). The least direct gap lies at the zone-boundary point k = (0, 1, 0). Here k is in the reciprocal axes of the conventional cell."]}, "run_times": {"relaxation_and_ground_state": ["The learned potential PET-MAD, first guess at the structure, which DFT may not use (20 atoms): 17 s on 4 vCPUs (AMD EPYC).", "r²SCAN single point, 2 runs (20 atoms): 15 s (48 k-points, spin-polarised) and 18 s (192 k-points) on 4 vCPUs (AMD EPYC).", "r²SCAN relaxation (20 atoms, 48 k-points, 5 steps): 19 s on 4 vCPUs (AMD EPYC).", "r²SCAN single point with band energies (20 atoms, 48 k-points, bands at 70 k-points): 13 s on 16 vCPUs (AMD EPYC).", "r²SCAN single point with band energies (20 atoms, 48 k-points, bands at 18 k-points): 10 s on 4 vCPUs (AMD EPYC).", "Together these used 8.7 vCPU-minutes."]}}